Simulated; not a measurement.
{"formula": "RbCuI2Cl6", "space_group": "P-1", "property": "Bader charges", "method": {"name": "r²SCAN+rVV10, with Bader's analysis of the density", "program": "our DFT code", "known_error": "In our tests on over 100 crystals, our DFT code's and VASP's mean charges of an element differed by 0.01 e in the median, and by about 0.3 e at most, in perchlorates, where our DFT code's match a calculation with all the electrons."}, "notes": ["Sites are numbered by element in the order of the structure's list, and are given only where an element's atoms differ by 0.05 e or more.", "A Bader charge is not an oxidation state: in a salt it's usually smaller, and in an alloy it also counts how the atoms share the space.", "Our own script averages the atoms' charges, and gives any maximum of the density on a bond between two like atoms of a non-metal or metalloid to those atoms.", "The values leave out spin–orbit coupling.", "The remaining notes are on the crystal's structure and ground state.", "r²SCAN+rVV10 puts Cu's and Ag's filled d levels too high, so such a compound's gap is typically 1 to 2 eV too narrow, and can close."], "caution": "The crystal's structure or ground state is in some doubt; see the notes after the results.", "structure": {"cell": {"a": 7.499, "b": 7.054, "c": 7.447, "alpha": 119.1, "beta": 112.32, "gamma": 90.48}, "sites": [["Rb", "1a", 0, 0, 0], ["Cu", "1e", 0.5, 0.5, 0], ["I", "2i", 0.1362, 0.6996, 0.3416], ["Cl", "2i", 0.1326, 0.3125, 0.5505], ["Cl", "2i", 0.3815, 0.7787, 0.196], ["Cl", "2i", 0.3999, 0.2874, 0.0937]], "relaxed_in": "r²SCAN+rVV10", "starting_structure": "a calculated one from the Alexandria database"}, "values": {"mean_charges_e": {"Rb": 0.88, "Cu": 1.01, "I": 0.45, "Cl": -0.46}, "charges_of_unlike_sites_e": {"Cl1": -0.47, "Cl2": -0.41, "Cl3": -0.51}, "mean_basin_volumes_Å3": {"Rb": 28.3, "Cu": 10.9, "I": 39.6, "Cl": 30.8}}, "ground_state": {"method": "r²SCAN+rVV10", "program": "our DFT code", "energy_above_hull_meV_per_atom": 102, "magnetic_order": "none"}, "notes_on_the_results": {"notes": ["The remaining notes are on the crystal's structure and ground state.", "The crystal's relaxation moved far from the starting structure.", "Started from a learned potential's guess instead, DFT relaxes the crystal into another form, with space group P-1 and 30.82 Å³ per atom, which is 4 meV per atom lower."]}, "run_times": {"this_property": ["Our DFT code, r²SCAN+rVV10 single point with Bader charges (10 atoms, 144 k-points): 11 s on 16 vCPUs (AMD EPYC)."]}}